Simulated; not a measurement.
{"formula": "Cd2GeP4", "space_group": "Pnma", "property": "point defect", "of": {"defect": "Se on P's site", "site": ["P", "4c", 0.0992, 0.25, 0.9621]}, "method": {"name": "r²SCAN supercell at one k-point, searched from several starting structures in PBEsol, corrected for its size, and set against HSE06's band edges", "program": "VASP 6.6.1, with our DFT code for the band edges and the permittivity, and pydefect 0.10.1 for the correction"}, "notes": ["Only the nearest neighbours are listed, so longer bonds may be left out."], "caution": "Some of these results are doubtful; see the notes after them.", "structure": {"cell": {"a": 7.056, "b": 7.043, "c": 12.35}, "sites": [["Cd", "8d", 0.0914, 0.0185, 0.1331], ["Ge", "4c", 0.418, 0.25, 0.9206], ["P", "4c", 0.0959, 0.25, 0.4168], ["P", "4c", 0.0992, 0.25, 0.9621], ["P", "8d", 0.0433, 0.5151, 0.6708]], "relaxed_in": "r²SCAN", "starting_structure": "a guess, made by putting other elements into another crystal's structure, and relaxing or resizing it with learned potentials"}, "values": {"host_band_gap_eV": 1.26, "stable_charges": [1, 0], "transition_levels": [{"charges": "+1/0", "above_valence_band_eV": 1.24, "below_conduction_band_eV": 0.02, "kind": "shallow donor"}], "formation_energy_with_fermi_level_at_valence_band_top_eV": {"+1": 0.08, "0": 1.32}, "formation_energy_with_fermi_level_in_mid_gap_eV": 0.71, "growth_for_these_energies": {"favours_the_defect": "most", "chemical_potentials_from_elements_at_0_K_eV": {"Se": -1.02, "P": -0.05}, "in_equilibrium_with": ["the phases into which the crystal would decompose, in its place", "solid CdP₂ from the Materials Project", "solid CdP₄ from the Materials Project", "solid CdSe from the Materials Project"]}}, "ground_state": {"method": "r²SCAN", "program": "our DFT code", "energy_above_hull_meV_per_atom": 31, "magnetic_order": "none"}, "notes_on_the_results": {"notes": ["Charges from +1 to −1 were calculated, in a supercell of 56 atoms whose images lie 10.0 Å apart. There, at one mean-value k-point, away from Γ, VASP relaxed 14 defect structures with PBEsol, and then, with r²SCAN, the best at each charge that the defect held. A relaxation stops, often at its first step in the second functional, once it is predicted to gain under 4 meV more in the first or 8 meV in the second, and that gain is counted. One that runs out of steps may have up to 50 meV left. The size correction (after Kumagai and Oba) uses a static permittivity of 13.5 to 15.4 by axis. Of three sites it is on the one that is lowest at a charge of +1, by 0.55 and 1.02 eV in PBEsol. Its other charges were started only there, and on another site its levels may differ.", "Aligned by the mean electrostatic potential, HSE06's valence-band top lies 0.24 eV below r²SCAN's, and its conduction-band bottom 0.16 eV above r²SCAN's, whose gap is 0.87 eV with the supercell's settings. Unless it is said below, a deep level stays put while those edges move, so its depth changes by that edge's shift.", "The level (+1/0) is shallow: no deeper state of its electron was found by a search that began in PBEsol, and a hydrogen-like model with a calculated band mass of 0.37 free-electron masses binds it by roughly 0.024 eV. No negative state was found to be stable in the gap (though the crossing (+1/−1) lies only 0.02 eV inside the conduction band).", "At a charge of +1, it has 1 Ge at 2.42 Å and 4 Cd at 2.77 to 2.85 Å, where P had 1 Ge at 2.31 Å and 4 Cd at 2.60 to 2.67 Å.", "At a charge of −1 it or the atoms near it can rearrange, but the best such structure that was found misses being stable by 0.07 eV where it comes nearest: it has 1 Ge at 2.35 Å and 2 Cd at 2.67 Å, where P had 1 Ge at 2.31 Å and 4 Cd at 2.60 to 2.67 Å (of which 2 Cd are now 3.42 Å away), and lies 1.0 Å off the site.", "These energies put the crystal 31 meV per atom above its competing phases of other formulas, so it is taken as level with them, which narrows the chemical potentials' range or fixes them.", "At a charge of −1 the extra electrons spread widely from each of the search's usual starting structures that settled in PBEsol, whose conduction band lies too low. So four distorted starting structures were relaxed again at a k-point where that band lies 0.21 eV higher. The lowest structure that kept those electrons localised was relaxed in r²SCAN at the usual k-point, and kept them there too.", "These numbers aren't settled, and are only for information. With the Fermi level at the valence-band top, the formation energy came out at 2.66 eV at a charge of −1.", "The remaining notes are on the crystal's structure and ground state.", "At its size, the gap in r²SCAN is typically 20 to 40% too narrow, by our tests, and can be under half the real one."], "on_the_method": {"known_error": "Twenty donors' levels were 0.15 eV from measured ones on average, but the seven deeper than 0.1 eV were 0.4 off and the worst 1.4; formation energies were 0.5 eV off for Schottky and Frenkel pairs, nearly all in halides, and a like calculation of neutral oxygen vacancies was 0.8 eV off."}}, "run_times": {"this_property": ["Our DFT code, r²SCAN single point (28 atoms, 18 k-points): 19 s on 4 vCPUs (AMD EPYC).", "Our DFT code, HSE06 single point with band energies (28 atoms, 24 k-points, bands at 6 k-points): 4.4 min on 32 vCPUs (AMD EPYC).", "Our DFT code, r²SCAN single point with band energies (28 atoms, 32 k-points, bands at 4 k-points): 36 s on 4 vCPUs (AMD EPYC).", "Our DFT code, r²SCAN DFPT Γ-point phonons, permittivity and Born charges with their ground state (28 atoms, 48 k-points, 320-point k-mesh for the density and further k-points of its own for the field's response): 7.6 min on 16 vCPUs (AMD EPYC).", "pydefect, finite-size charge corrections, 14 runs: 2 s each on 4 vCPUs (Intel Xeon), summing to 28 s.", "Its runs, timed or not, include those on the perfect crystal, and any on an element, but not those behind its hull of competing phases."]}}